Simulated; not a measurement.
{"formula": "Cd4ZnSe5", "space_group": "R3m", "property": "point defect", "of": {"defect": "F on Se's site", "site": ["Se", "3a", 0, 0, 0.6485]}, "method": {"name": "HSE06 supercell at one k-point, with the atoms held where r²SCAN+rVV10 left them after a search in PBEsol, and corrected for its size", "program": "VASP 6.6.1, with our DFT code for the band gap and the permittivities, and pydefect 0.10.1 for the correction"}, "notes": ["Only the nearest neighbours are listed, so longer bonds may be left out.", "A shallow level's depth isn't the hybrid's own, since the model takes its mass and permittivity from the study in r²SCAN."], "caution": "The crystal's structure or ground state is in some doubt; see the notes after the results.", "values": {"host_band_gap_eV": 1.57, "stable_charges": [1, 0], "transition_levels": [{"charges": "+1/0", "above_valence_band_eV": 1.55, "below_conduction_band_eV": 0.02, "kind": "shallow donor"}]}, "structure": {"cell": {"a": 4.24, "c": 52.336}, "sites": [["Cd", "3a", 0, 0, 0], ["Cd", "3a", 0, 0, 0.1965], ["Cd", "3a", 0, 0, 0.4018], ["Cd", "3a", 0, 0, 0.5983], ["Zn", "3a", 0, 0, 0.7986], ["Se", "3a", 0, 0, 0.0503], ["Se", "3a", 0, 0, 0.2468], ["Se", "3a", 0, 0, 0.4523], ["Se", "3a", 0, 0, 0.6485], ["Se", "3a", 0, 0, 0.8452]], "relaxed_in": "r²SCAN+rVV10", "starting_structure": "a calculated one from the Alexandria database"}, "ground_state": {"method": "r²SCAN+rVV10", "program": "our DFT code", "energy_above_hull_meV_per_atom": 18, "magnetic_order": "none"}, "notes_on_the_results": {"notes": ["Charges from +1 to −1 were calculated, in a supercell of 70 atoms whose images lie 11.2 Å apart. There, at one mean-value k-point, away from Γ, VASP relaxed 15 defect structures with PBEsol, and then, with r²SCAN+rVV10, the best at each charge that the defect held. A relaxation stops, often at its first step in the second functional, once it is predicted to gain under 4 meV more in the first or 8 meV in the second, and that gain is counted. One that runs out of steps may have up to 50 meV left. The size correction (after Kumagai and Oba) uses a static permittivity of 9.7 to 10.1 by axis. Of three sites it is on the one that is lowest at a charge of +1, by 0.01 and 0.32 eV in PBEsol. Its other charges were started only there, and on another site its levels may differ. Of the five sites that Se has, only three were calculated.", "VASP then ran HSE06 on three of the defect's structures and on the perfect cell, with the atoms held. Those are the states that were stable in r²SCAN or might become so, and the hybrid hasn't tested any other charge. The valence-band top is the perfect cell's highest level, moved by r²SCAN's step from its k-point to the true top, and the gap of 1.6 eV is HSE06's by our DFT code.", "As the Fermi level rises through the gap, the defect's charge goes from +1 to 0. (+1/0) is shallow: no deeper state of its electron was found, and a hydrogen-like model with a calculated band mass of 0.11 free-electron masses binds it by roughly 0.016 eV. No negative state was found to be stable in the gap (though the crossing (+1/−1) lies only 0.15 eV inside the conduction band).", "Counting from the valence-band top, the study from r²SCAN+rVV10's energies, in the same gap, has (+1/−1) at 1.47 eV.", "At a charge of +1, it has 3 Cd at 2.36 Å, where Se had 4 Cd at 2.63 Å (of which 1 Cd is now 3.57 Å away), and lies 0.4 Å off the site.", "The remaining notes are on the crystal's structure and ground state.", "At its size, the gap in r²SCAN+rVV10 is typically 20 to 40% too narrow, by our tests, and can be under half the real one."], "on_the_method": {"known_error": "Twenty donors' levels were 0.13 eV from measured ones on average, but the eight deeper than 0.1 eV were 0.3 off and the worst 1.2."}}, "run_times": {"this_property": ["Our DFT code, r²SCAN single point, 2 runs (10 atoms): 15 s (49 k-points) and 31 s (169 k-points) on 4 vCPUs (AMD EPYC).", "Our DFT code, r²SCAN single point with band energies, 2 runs (10 atoms, 49 k-points): 15 s (bands at 3 k-points) and 25 s (bands at 28 k-points) on 4 vCPUs (AMD EPYC).", "Our DFT code, HSE06 single point (10 atoms, 64 k-points): 83 s on 16 vCPUs (Intel Xeon).", "Our DFT code, r²SCAN single point with band energies (10 atoms, 100 k-points, bands at 4 k-points): 15 s on 4 vCPUs (Intel Xeon 6975P-C).", "Our DFT code, r²SCAN DFPT Γ-point phonons, permittivity and Born charges with their ground state (10 atoms, 100 k-points, 200-point k-mesh for the density and further k-points of its own for the field's response): 6.9 min on 4 vCPUs (Intel Xeon Platinum 8488C).", "pydefect, finite-size charge corrections, 16 runs: 2 to 3 s each on 4 vCPUs, summing to 35 s.", "Its runs, timed or not, include those on the perfect crystal, and the semilocal search for the defect's structures."]}}